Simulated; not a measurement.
{"formula": "Sb8Se3S9", "space_group": "P-1", "property": "point defect", "of": {"defect": "F on Se's site", "site": ["Se", "2i", 0.2711, 0.3048, 0.2863]}, "method": {"name": "DD-RSH-CAM supercell at one k-point, with the atoms held where r²SCAN+rVV10 left them after a search in PBEsol, and corrected for its size", "program": "VASP 6.6.1, with our DFT code for the band gap and the permittivities, and pydefect 0.10.1 for the correction", "known_error": "Seventeen donors' levels were 0.19 eV from measured ones on average, but the six deeper than 0.1 eV were 0.4 off and the worst 1.7."}, "notes": ["Only the nearest neighbours are listed, so longer bonds may be left out.", "The remaining notes are on the crystal's structure and ground state.", "The gap in r²SCAN+rVV10 is typically 20 to 30% too narrow, by our tests."], "caution": "Some of these results are doubtful; see the notes after them.", "values": {"host_band_gap_eV": 1.66, "stable_charges": [1, -1], "transition_levels": [{"charges": "+1/-1", "above_valence_band_eV": 1.24, "below_conduction_band_eV": 0.42}]}, "structure": {"cell": {"a": 7.746, "b": 11.295, "c": 12.222, "alpha": 90.31, "beta": 108.35, "gamma": 90}, "sites": [["Sb", "2i", 0.0511, 0.4671, 0.3536], ["Sb", "2i", 0.113, 0.3342, 0.9701], ["Sb", "2i", 0.1396, 0.8228, 0.5312], ["Sb", "2i", 0.2049, 0.96, 0.1508], ["Sb", "2i", 0.3083, 0.0334, 0.8532], ["Sb", "2i", 0.3606, 0.168, 0.473], ["Sb", "2i", 0.3928, 0.6721, 0.0293], ["Sb", "2i", 0.4448, 0.5336, 0.6462], ["Se", "2i", 0.0186, 0.1958, 0.7832], ["Se", "2i", 0.0961, 0.8691, 0.944], ["Se", "2i", 0.2711, 0.3048, 0.2863], ["S", "2i", 0.0633, 0.0613, 0.3783], ["S", "2i", 0.1461, 0.3757, 0.5458], ["S", "2i", 0.187, 0.5591, 0.1204], ["S", "2i", 0.2284, 0.6893, 0.7044], ["S", "2i", 0.3143, 0.4431, 0.8739], ["S", "2i", 0.3492, 0.6203, 0.4515], ["S", "2i", 0.3983, 0.1231, 0.0468], ["S", "2i", 0.4345, 0.9414, 0.6212], ["S", "2i", 0.4776, 0.8063, 0.2051]], "relaxed_in": "r²SCAN+rVV10", "starting_structure": "an ordered model of a disordered alloy, made by putting other elements into a structure from the Materials Project or the Crystallography Open Database and relaxing it with the learned potential PET-OMat"}, "ground_state": {"method": "r²SCAN+rVV10", "program": "our DFT code", "energy_above_hull_meV_per_atom": 4, "magnetic_order": "none"}, "notes_on_the_results": {"notes": ["Charges from +1 to −1 were calculated, in a supercell of 80 atoms whose images lie 12.2 Å apart. There, at one mean-value k-point, away from Γ, VASP relaxed eleven defect structures with PBEsol, and then, with r²SCAN+rVV10, the best at each charge that the defect held. A relaxation stops, often at its first step in the second functional, once it is predicted to gain under 4 meV more in the first or 8 meV in the second, and that gain is counted. One that runs out of steps may have up to 50 meV left. The size correction (after Kumagai and Oba) uses a static permittivity of 12 to 106 by axis. Of three sites it is on the one that is lowest at a charge of +1, by 0.02 and 0.08 eV in PBEsol. Its other charges were started only there, and on another site its levels may differ.", "VASP then ran DD-RSH-CAM on three of the defect's structures and on the perfect cell, with the atoms held. Those are the states that were stable in r²SCAN or might become so, and the hybrid hasn't tested any other charge. The valence-band top is the perfect cell's highest level, moved by r²SCAN's step from its k-point to the true top, and the gap of 1.7 eV is DD-RSH-CAM's by our DFT code. These values leave out spin–orbit coupling, which narrows the ground state's gap by 0.04 eV. DD-RSH-CAM's share of exact exchange falls from 100% at short range to 8% at long range, which is the inverse of the crystal's electronic permittivity, and is half way between at 0.4 Å.", "As the Fermi level rises through the gap, the defect's charge goes from +1 to −1. (+1/−1) lies 1.24 eV above the valence-band top and 0.42 eV below the conduction-band bottom. It takes more than one electron at once (negative U), and there the charge 0 lies 0.40 eV higher.", "Counting from the valence-band top, the study from r²SCAN+rVV10's energies, in HSE06's gap of 1.7 eV, has (+1/−1) at 1.27 eV. That puts (+1/−1) 0.41 eV below HSE06's conduction-band bottom.", "At a charge of +1, it has 3 Sb at 2.06 to 2.86 Å, where Se had 3 Sb at 2.67 to 2.79 Å, and lies 0.7 Å off the site. At a charge of −1, it has 2 Sb at 2.01 to 2.81 Å, where Se had 3 Sb at 2.67 to 2.79 Å (of which 1 Sb is now 3.51 Å away), and lies 0.7 Å off the site, and 2 Sb atoms have moved 0.8 to 0.9 Å off their sites.", "At a charge of −1, DD-RSH-CAM leaves a force of 0.9 eV/Å, net of any in the perfect cell, on an atom, so that state might gain up to some tenths of an eV by relaxing."]}, "run_times": {"this_property": ["Our DFT code, r²SCAN DFPT permittivity and Born charges with their ground state (40 atoms, 24 k-points, further k-points of its own for the field's response): 9.4 min on 16 vCPUs (AMD EPYC).", "Our DFT code, RPA@r²SCAN dielectric matrix at one q-point with its ground state (40 atoms, 1 k-point, 4,234 empty bands, 100 eV screening cutoff): 5.0 min on 16 vCPUs (AMD EPYC).", "Our DFT code, DD-RSH-CAM single point (40 atoms, 6 k-points): 4.3 min on 32 vCPUs (AMD EPYC).", "Our DFT code, DD-RSH-CAM's screened stand-in single point with band energies (40 atoms, 6 k-points, bands at 5 k-points): 8.9 min on 32 vCPUs (AMD EPYC).", "Our DFT code, r²SCAN single point, 2 runs (40 atoms): 12 s (12 k-points) and 31 s (45 k-points) on 16 vCPUs (AMD EPYC).", "Our DFT code, r²SCAN single point with band energies, 6 runs (40 atoms): from 18 s (12 k-points, bands at 15 k-points) to 62 s (12 k-points, bands at 69 k-points) on 16 vCPUs (AMD EPYC), summing to 3.8 min.", "Our DFT code, HSE06 single point with band energies (40 atoms, 6 k-points, bands at 5 k-points): 7.8 min on 32 vCPUs (AMD EPYC).", "Our DFT code, r²SCAN DFPT Γ-point phonons, permittivity and Born charges with their ground state (40 atoms, 24 k-points, further k-points of its own for the field's response): 13 min on 16 vCPUs (AMD EPYC).", "Our DFT code, r²SCAN DFPT Γ-point phonons with their ground state (40 atoms, 90 k-points): 33 min on 16 vCPUs (AMD EPYC).", "pydefect, finite-size charge corrections, 12 runs: 2 to 5 s each on 4 vCPUs, summing to 41 s.", "Its runs, timed or not, include those on the perfect crystal, and the semilocal search for the defect's structures."]}}